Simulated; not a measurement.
{"film": "amorphous Ga–Zn oxide (Ga:Zn = 1:2)", "defect": "one added H", "method": "Plane-wave PAW DFT in VASP 6.6.1, with the potentials In_d, Ga_d_GW, Zn, O and H, at 450 eV, in a periodic amorphous cell of about 72 metal atoms, made self-consistent at the one k-point (¼, ¼, ¼). Each run begins with a rough one in PBEsol, which in a charged cell gives a BRMIX warning, as it starts from neutral atoms. Every run is a single point at a structure that r²SCAN relaxed in our DFT code, in a cell that a learned potential had quenched. A defect's structure is a minimum from a search about one site. It needn't be the lowest there, nor its charge the stable one. The cell has one defect for about 100 O, and a uniform background cancels any charge. Its O are matched to the perfect film's by the least movement, which also names any vacant site, and a distance from the defect is from the nearest of that site and its H. r²SCAN and LAK are meta-GGAs, and HSE06 is a screened hybrid. A quadrupole coupling, as NMR sees it, is C_Q = eQV_zz/h, where V_zz is the largest principal value in size of the electric field gradient at the nucleus, with the atoms at rest and no spin. η is that tensor's asymmetry, from 0 to 1, and near 1 the sign of C_Q means little. Q is 2.85783 for ²H, −25.58 for ¹⁷O, 772 for ¹¹⁵In, 107 for ⁷¹Ga and 122 for ⁶⁷Zn, in mb (Pyykkö, Mol. Phys. 116, 1328, 2018), the last good to 8%. The cores are frozen, so their polarisation is left out. The atoms described are any H, any hydroxyl's O, the nearest metal to any H on metal and, where electrons are trapped, the nearby metal or pair of metals whose spheres gain most s electrons in r²SCAN. Beside an H, those must also match the metals that hold the electrons in our DFT code. If that leaves no O or no metal, the most changed one is added, which is that within 4 Å whose 1s level the defect moves most, up or down. In, Ga and Zn count as bonded to O within 2.65, 2.35 and 2.5 Å, and to H within 2.45, 2.2 and 2.25, and H to O within 1.3.", "film's_making": "The film is modelled by 7 cubic, periodic and stoichiometric cells of 156 atoms, with no surface and no hydrogen of their own. A learned potential cooled each from a melt, at 30 K/ps from 1,900 to 700 K, at no pressure. Most compositions were cooled more slowly, but those like this one then tend to crystallise. 1 more of this film's cells was dropped for beginning to crystallise. r²SCAN relaxed the cells to zero pressure, though a cube keeps a shear stress of about 1 GPa, and aged them: it put a vacancy (neutral, and +2) or a proton at each O, or a hydride beside each metal atom, relaxed, undid that and relaxed again, and kept any form that was over 0.04 eV lower with no O–O or metal–metal bond. A wider search can still find lower ones. A sputtered or ALD film isn't made so, and its structure may differ.", "known_errors": "Against PySCF's r²SCAN with all electrons in 11 small molecules, the gradients at In, Ga and Zn were on average 10 to 12% too small with the usual potentials, and 2 to 4% with semicore ones, which free the next s and p shells. With either they were about 4% too small at O, and 3% too large at H. In four cells of amorphous InGaZnO₄, semicore potentials raised In's by 10%, Ga's by 9% and Zn's by 4%. No value here is corrected for that. In five defects' cells with the usual potentials, a cutoff of 600 eV or four k-points moved an element's in r²SCAN by under 1% on average. No larger cell was tried, and no second code has repeated a film.", "lab_check": "Against seven measured couplings of Zn, Ga and O in crystalline oxides and hydroxides, r²SCAN's median miss was 20%, which misses our bar of 15%, LAK's 20% and HSE06's 18%. r²SCAN's were 20 to 26% too small at three Ga, 43% at the one Zn, and up to 17% too large at three O. With semicore potentials, which we tried afterwards, its median miss was 18%. We found none at In or H, or in a film.", "series": "Quadrupole couplings: added H atoms in amorphous Ga–Zn oxide (Ga:Zn = 1:2)", "cell": {"name": "cell 3, site 113", "atoms_with_no_defect": "Ga24 Zn48 O84", "side_Å": 12.61, "film's_density_g/cm³": 5.14}, "charge": "−1", "hydrogen_is": "H on metal", "atoms_within_4_Å_of_the_defect_or_described_below,_by_their_numbers_in_this_cell,_xyz_in_Å": "H 156: 0.00 0.00 0.00; Zn 25: 0.29 -0.86 1.36; Zn 36: -1.42 0.95 0.23; Zn 30: 1.50 1.24 -0.27; O 139: 1.25 0.56 -2.05; O 83: 2.05 0.25 1.39; O 140: -2.19 -1.00 0.68; O 113: -0.14 2.59 -0.06; Zn 60: -0.41 -0.01 -2.69; O 108: -2.13 0.70 -1.57; O 142: 0.30 -2.82 1.08; O 89: 0.26 -0.72 3.26; Zn 48: -1.72 -2.87 0.75; O 126: -2.62 1.47 1.70; Zn 54: -0.08 2.98 1.82; Zn 26: -3.68 -0.33 -0.55; Zn 64: 1.66 0.78 3.30; Zn 52: 3.38 -1.13 1.36; O 90: 3.04 -2.35 -0.17; O 116: -0.98 -1.65 -3.36; O 119: 3.07 2.36 -0.32; Zn 40: -3.15 -0.35 2.29; O 146: 0.23 2.09 3.40", "about_this_form": ["This form came from a search for H on metal, which usually isn't the lowest at this charge: in r²SCAN a hydroxyl beside a metal–metal bond is often lower."], "nuclei": [{"nucleus": "²H of atom 156", "is": "an H on metal", "neighbours_(and_how_many_O_each_metal_has)": "Zn at 1.63 Å (3 O), Zn at 1.73 Å (4 O), Zn at 1.97 Å (4 O); nearest O at 2.47 and 2.49 Å", "C_Q_MHz": {"r²SCAN": 0.042, "LAK": 0.043, "HSE06": 0.043}, "η": {"r²SCAN": 0.83, "LAK": 0.84, "HSE06": 0.83}}, {"nucleus": "¹⁷O of atom 140", "is": "the most changed O within 4 Å", "neighbours_(and_how_many_O_each_metal_has)": "Zn at 1.93 Å (4 O), Zn at 1.98 Å (4 O), Zn at 2.05 Å (5 O), Zn at 2.15 Å (4 O)", "from_the_defect_Å": 2.5, "in_the_perfect_film": "Zn at 1.96 Å (4 O), Zn at 2.00 Å (4 O), Zn at 2.05 Å (4 O), Zn at 2.06 Å (4 O)", "moved_from_there_Å": 0.61, "in_the_perfect_film_in_r²SCAN": {"C_Q_MHz": 2.91, "η": 0.76}, "C_Q_MHz": {"r²SCAN": -3.07, "LAK": -2.94, "HSE06": -3.16}, "η": {"r²SCAN": 0.85, "LAK": 0.89, "HSE06": 0.83}}, {"nucleus": "⁶⁷Zn of atom 25", "is": "the nearest metal to an H on metal", "neighbours": "O at 1.91, 1.98 and 2.08 Å; H at 1.63 Å; nearest metal Zn at 2.73 Å", "from_the_defect_Å": 1.63, "in_the_perfect_film": "O at 1.93, 1.94, 1.96 and 1.98 Å; nearest metal Zn at 2.77 Å", "moved_from_there_Å": 0.22, "in_the_perfect_film_in_r²SCAN": {"C_Q_MHz": -15.6, "η": 0.45}, "C_Q_MHz": {"r²SCAN": 24.7, "LAK": 25.4, "HSE06": 25.6}, "η": {"r²SCAN": 0.78, "LAK": 0.78, "HSE06": 0.82}}], "other_atoms_within_4_Å": {"columns": "the atom (and its neighbours), its distance from the defect in Å, C_Q in MHz in the perfect film in r²SCAN, the same here in r²SCAN, LAK and HSE06, and η here in r²SCAN", "rows": ["Zn 36 (4 O and 1 H, was 4 O) 1.73 24.3 -10.1 -10.3 -10.5 0.55", "Zn 30 (4 O and 1 H, was 4 O) 1.97 18.3 19.5 19.9 20.4 0.67", "O 139 (GaZn2) 2.47 5.24 4.79 4.39 5.00 0.38", "O 83 (Zn5, was Zn4) 2.49 -2.02 -1.21 1.20 -1.22 0.95", "O 113 (GaZn3) 2.60 -3.68 -3.89 -3.73 -4.05 0.24", "Zn 60 (4 O) 2.72 37.8 -33.2 -33.5 -34.7 0.86", "O 108 (GaZn3) 2.74 -3.41 -3.04 -2.86 -3.23 0.79", "O 142 (GaZn3) 3.04 -3.36 -3.47 -3.32 -3.61 0.80", "O 89 (GaZn3) 3.35 3.33 4.08 3.85 4.19 0.71", "Zn 48 (4 O) 3.43 25.0 20.7 21.0 20.9 0.63", "O 126 (GaZn2) 3.45 4.33 4.52 4.17 4.73 0.70", "Zn 54 (4 O) 3.50 -28.3 -31.2 -31.6 -32.9 0.95", "Zn 26 (5 O, was 4 O) 3.74 21.2 10.2 10.4 10.7 0.38", "Zn 64 (5 O) 3.77 14.7 7.5 7.5 7.3 0.59", "Zn 52 (4 O) 3.81 -4.5 -7.8 -7.8 -8.2 0.44", "O 90 (Ga2Zn) 3.85 5.77 5.77 5.36 5.97 0.47", "O 116 (Zn3) 3.87 4.87 4.95 4.52 5.14 0.27", "O 119 (Zn3) 3.89 4.12 3.99 3.69 4.16 0.92", "Zn 40 (4 O) 3.91 -21.9 -18.2 -18.4 -19.0 0.84", "O 146 (GaZn2) 4.00 4.29 4.51 4.21 4.63 0.77"]}, "run_times": ["r²SCAN ground state, with core levels and field gradients, in VASP, 2 runs (156 to 157 atoms): 485 to 569 s each on 16 vCPUs (AMD EPYC, Intel Xeon).", "LAK ground state, with core levels and field gradients, in VASP (157 atoms): 612 s on 16 vCPUs (AMD EPYC).", "HSE06 ground state, with core levels and field gradients, in VASP (157 atoms): 2,805 s on 16 vCPUs (AMD EPYC)."]}